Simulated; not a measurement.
{"formula": "Hf8NiIr3", "space_group": "C222", "property": "electric field gradients and quadrupole couplings", "method": {"name": "r²SCAN", "program": "our DFT code", "known_error": "These runs use's own PAW data, which differ from the ground state's."}, "notes": ["The gradients are for atoms at rest. Vzz is the tensor's principal value of largest size. A coupling is the size of eQVzz/h, for the isotope's tabulated quadrupole moment Q (Stone, IAEA, INDC(NDS)-0833, 2021). A site's number counts its element's sites in the structure's order.", "Spin–orbit coupling is left out, which can move the gradients at and beside Hf and Ir. In our tests it moved some heavy elements' by next to nothing, and Bi's in Bi₂Se₃ by over half."], "caution": "Some of these results are doubtful; see the notes after them.", "structure": {"cell": {"a": 5.63, "b": 9.129, "c": 9.04}, "sites": [["Hf", "4k", 0.25, 0.25, 0.0744], ["Hf", "4k", 0.25, 0.25, 0.4228], ["Hf", "8l", 0.2465, 0.0782, 0.7517], ["Ni", "2a", 0, 0, 0], ["Ir", "2b", 0, 0.5, 0], ["Ir", "2c", 0.5, 0, 0.5], ["Ir", "2d", 0, 0, 0.5]], "relaxed_in": "r²SCAN", "starting_structure": "a calculated one, made by putting other elements into a structure from the Materials Project or the Crystallography Open Database and relaxing it with the learned potential PET-OMat"}, "values": {"sites": {"Hf1": {"Vzz_1e21_V_per_m2": 19.6, "asymmetry": 0.92, "isotope": "177Hf", "quadrupole_coupling_size_MHz": 1595, "highest_NQR_line_MHz": 311}, "Hf2": {"Vzz_1e21_V_per_m2": 26.3, "asymmetry": 0.88, "isotope": "177Hf", "quadrupole_coupling_size_MHz": 2146, "highest_NQR_line_MHz": 421}, "Hf3": {"Vzz_1e21_V_per_m2": 21.9, "asymmetry": 0.94, "isotope": "177Hf", "quadrupole_coupling_size_MHz": 1786, "highest_NQR_line_MHz": 347}, "Ni": {"Vzz_1e21_V_per_m2": 2.79, "asymmetry": 0.2, "isotope": "61Ni", "quadrupole_coupling_size_MHz": 10.9, "highest_NQR_line_MHz": 5.49}, "Ir1": {"Vzz_1e21_V_per_m2": 3.16, "asymmetry": 0.46, "Vzz_axis": "along c", "isotope": "191Ir", "quadrupole_coupling_size_MHz": 62.4, "highest_NQR_line_MHz": 32.3}, "Ir2": {"Vzz_1e21_V_per_m2": -20.8, "asymmetry": 0.08, "Vzz_axis": "along a (towards a neighbouring Ir)", "isotope": "191Ir", "quadrupole_coupling_size_MHz": 410, "highest_NQR_line_MHz": 205}, "Ir3": {"Vzz_1e21_V_per_m2": -19.8, "asymmetry": 0.03, "Vzz_axis": "along a (towards a neighbouring Ir)", "isotope": "191Ir", "quadrupole_coupling_size_MHz": 390, "highest_NQR_line_MHz": 195}}}, "ground_state": {"method": "r²SCAN", "program": "our DFT code", "energy_above_hull_meV_per_atom": 57, "magnetic_order": "none"}, "notes_on_the_results": {"notes": ["By Löwdin's projections in our DFT code, Ir1's d orbitals hold 7.96 electrons, and dxy + dx²−y² − (dxz + dyz)/2 − dz² is −0.02, with z along the axis of Vzz; Ir2's d orbitals hold 7.94 electrons, and dxy + dx²−y² − (dxz + dyz)/2 − dz² is +0.02, with z along the axis of Vzz; Ir3's d orbitals hold 7.95 electrons, and dxy + dx²−y² − (dxz + dyz)/2 − dz² is +0.03, with z along the axis of Vzz. These counts move charge from anions to cations, so they compare only between sites with like neighbours, and to about 0.03 electron. A positive imbalance makes Vzz more positive, but uneven p orbitals, which aren't counted, often outweigh it.", "The gradient at Ir1, Ir2 and Ir3 is less sure than the known error says.", "The gradient at Ni is less sure than the known error says. In our repeats of gradients over 0.3 × 10²¹ V/m² that passed our other checks, our DFT code's and VASP's sizes differed by over a quarter at 17 of 48 sites of Ni, against 4% of the sites of most other elements.", "At Hf1, Hf2, Hf3 and Ni, a coarser mesh of k-points may change the gradient by up to a quarter, or by 0.04 × 10²¹ V/m² where it is small.", "Where the asymmetry is near 1, Vzz's sign and axis say little."]}, "run_times": {"this_property": ["Our DFT code, r²SCAN single point with electric field gradients (12 atoms, 864 k-points): 3.8 min on 4 vCPUs (Intel Xeon).", "Our DFT code, r²SCAN single point with electric field gradients on a coarser k-mesh as a check (12 atoms, 384 k-points): 69 s on 4 vCPUs (Intel Xeon).", "Our DFT code, r²SCAN single point (12 atoms, 384 k-points): 28 s on 16 vCPUs (AMD EPYC).", "Together these used 27 vCPU-minutes."]}}